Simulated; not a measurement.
{"formula": "NiFe2O4", "space_group": "Imma", "property": "the electronic and static permittivities, Born charges and optical vibrations at Γ", "method": {"name": "the dielectric response, starting from the crystal as relaxed in PBE+U (U = 6.2 eV on Ni and 3.5 eV on Fe)", "program": "our DFT code", "run_in": "PBE+U", "as_run": ["Our DFT code calculated the response to a field and the vibrations at Γ by perturbation theory in PBE+U, for the relaxed crystal, in its magnetic order."], "by_quantity": ["birefringence: PBE+U, of the electrons alone, at long wavelengths; in size", "refractive index: PBE+U, of the electrons alone, at long wavelengths"], "in_general": "Perturbation theory gives the electronic permittivity and, except in most magnets, the Born charges. Where it can't take the ground state's functional, another stands in. Harmonic vibrations give the ions' part. Against measurements, r²SCAN's electronic permittivity was typically 5% off (HSE06's 2%), at worst 31% high or 66% low, and the top frequency 3%. Across 120 crystals, r²SCAN's static permittivity was typically 4% off below 20, and 21% above. Our DFT code gives the electrons' response and force constants. A repeat uses VASP. Our own scripts take slopes where runs give only forces or Berry phases, impose symmetry and sum rules, find the modes, and apply Gonze and Lee's formulas.", "caveats": ["The real crystal is a cubic inverse spinel, with Ni and Fe mixed on the octahedral sites. This is an ordered model of it, in Imma, whose a and b axes lie at 45° to the cube's."]}, "notes": ["Our DFT code calculated the response to a field and the vibrations at Γ by perturbation theory in PBE+U, for the relaxed crystal, in its magnetic order."], "structure": {"cell": {"a": 5.997, "b": 5.975, "c": 8.438}, "sites": [["Ni", "4a", 0, 0, 0], ["Fe", "4c", 0.25, 0.25, 0.25], ["Fe", "4e", 0, 0.25, 0.6206], ["O", "8h", 0, 0.014, 0.249], ["O", "8i", 0.2424, 0.25, 0.0103]], "relaxed_in": "PBE+U (U = 6.2 eV on Ni and 3.5 eV on Fe)", "starting_structure": "a calculated one from the Materials Project"}, "values": {"electronic_permittivity": 6.65, "static_permittivity": 16.2, "refractive_index": 2.579, "birefringence": 0.056, "lowest_optical_vibration_at_Γ_in_cm⁻¹": 135, "highest_vibration_at_Γ_without_the_longitudinal_shift_in_cm⁻¹": 654, "highest_vibration_at_Γ_with_the_longitudinal_shift_in_cm⁻¹": 654}, "notes_on_the_results": {"notes": ["Electronic permittivity ε∞, with the ions held: 6.70 along a, 6.48 along b and 6.77 along c, with a mean of 6.65. Well below the gap and above the vibrations, the mean gives a refractive index of 2.579, and the birefringence is 0.056.", "Born charges in e, as means over directions: Ni +2.08 (principal values +1.69, +2.27 and +2.28), Fe1 +3.82 (principal values +3.29, +3.77 and +4.38), Fe2 +3.27, O1 −2.37 (principal values −3.28, −2.17 and −1.67), O2 −2.21 (principal values −3.24, −1.88 and −1.51).", "Static permittivity, with the ions free and the cell held: 19.1 along a, 14.1 along b and 15.5 along c, with a mean of 16.2. Of the 9.56 that the ions add to the mean, 2.30 comes from the vibration at 304 cm⁻¹ (kinetic energy 62% O, 26% Ni and 12% Fe), 1.63 from that at 339 cm⁻¹ (65% O, 22% Ni and 14% Fe) and 1.28 from that at 344 cm⁻¹ (70% O, 16% Ni and 15% Fe). The lowest vibration that adds 0.1 or more is at 138 cm⁻¹ (67% Fe and 26% Ni), and adds 0.44. The polar vibrations' mean frequency, weighted by what each adds and taken over inverse squares, is 287 cm⁻¹.", "Optical vibrations at Γ, without the longitudinal shift, run from 135 to 654 cm⁻¹, and number 39. The lowest one's kinetic energy is 73% Fe and 21% Ni, and the highest one's 100% O. With the field that a long polar wave brings, the polar vibrations reach 652 cm⁻¹ at most, so the highest frequency is still the 654 of one that isn't polar."]}, "run_times": {"this_calculation": ["Our DFT code, PBE+U DFPT Γ-point phonons, permittivity and Born charges with their ground state (14 atoms, 5×5×5 k-mesh, 6×6×6 k-mesh for the field's response in a reduced basis, spin-polarised): 4.8 min on 16 vCPUs (AMD EPYC)."]}}